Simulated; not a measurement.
{"title": "SOCl₂ breaking its S–Cl bond, on bare tetragonal SrTiO₃(001), TiO₂-ended", "sort": "an etchant's dissociation", "process": "chemical etching, by neutral molecules or atoms in a vacuum, with no ions, light or solvent", "equation": "the surface + SOCl₂(g) → 2 Cl (each on 1 Ti) + SO (on 2 O and 1 Ti)", "notation": "A star marks an atom that is bound to the rest of the solid, a dot a dangling bond, and (g) one molecule or atom in the gas.", "surface": "bare tetragonal SrTiO₃(001), TiO₂-ended.", "molecules": ["SOCl₂, thionyl chloride"], "series": [{"series": "A molecule breaks one of its bonds on a bare surface (the surface: bare tetragonal SrTiO₃(001), TiO₂-ended)", "what_changes": "the etchant", "here": "SOCl₂"}, {"series": "A molecule breaks one of its bonds on a bare surface (the etchant: SOCl₂)", "what_changes": "the surface and its site", "here": "bare tetragonal SrTiO₃(001), TiO₂-ended"}], "method": {"slab": "The slab was cut from the bulk crystal, with 5 planes, of which the lowest 2 are held. Its back is bare and relaxed. For this record DFT relaxed all but the 40 held atoms of the slab's 104 (Sr₁₆Ti₂₄O₆₄), in a periodic cell of 11.00 by 11.00 Å at 90° (1.21 nm²) that is 25 Å high.", "dft": "Plane-wave PAW DFT, with a cutoff of 540 eV (around which the plane waves fade out), a 2×2 mesh of k-points shifted from Γ by 0.5 and 0.5 of a step, Gaussian smearing of 0.01 eV and a dipole correction. Each gas is one molecule in a box, at the same cutoff. Structures were converged on r²SCAN+rVV10's own forces, to 0.03 eV/Å unless a doubt says otherwise, by our optimiser, in which a learned potential only chooses the next point. Each energy is then a single point with a search for lower electronic states, magnetic ones included. The values in HSE06-D3(BJ), rev-vdW-DF2, RPBE and ωB97M-V are such single points on r²SCAN+rVV10's structures, and not those methods' own minima or saddles. RPBE has no dispersion term, so can put a state that dispersion binds, as it does a large adsorbed molecule, far too high.", "search": "Paths were searched with the potential PET-MAD (PET-MAD-S 1.6, learned from r²SCAN without spin), with D3(BJ) added. From 2 choices of reacting atoms it relaxed 104 poses with the bonds half made, tried to climb from 11 of them to saddles, and drove the bonds from 10 other starts, and found 13 paths, repeats included. 2 of the lowest paths were then tried in DFT. The record gives one that runs downhill from the gas if there is one, and otherwise the lowest, preferring those without side reactions. A lower path, or another reaction altogether, may exist. Any barrier between the gas and the path's start wasn't searched for in DFT. Beside those counts, a second search from 25 new starts, with another learned potential, offered DFT no further path. The lowest product was sought from poses of the whole gas, and then by 425 relaxations in another learned potential, with the fragments set down at random sites or as in like cases' products. DFT relaxed 7 of the forms that those searches gave. The times that are listed leave out those searches' runs on the potentials.", "zero_point_terms": "They are harmonic, from the vibrations of 14 atoms at and around the reacting bonds, with all the others held.", "warnings": "The optimiser's points go through the program's interface for dynamics, which can warn of a trajectory's energy whenever the search jumps to an unrelated structure. A real change of electronic state at a given structure shows against its single point, and is then listed as a doubt."}, "known_errors": ["This sort of step hasn't been checked against measurements. Where 17 saddles from the same search were set against experiments, mostly for small molecules on silicon and metals, r²SCAN+rVV10's energy from the gas was off by 0.38 eV on average (70% of their mean size), and too low in 16.", "In a random 44 steps with a whole barrier, a harder search from another seed moved that by a mean 0.04 eV (3%), and lowered no highest saddle by over 0.05 eV, but in two it found only a barrier 0.3 or 0.5 eV (5 or 48%) higher. Of eight with a partial or stray path, it lowered one by 1.05 eV (75% of those barriers' mean). Of 11 with no barrier, it gave a saddle in one. ", "Energies are electronic ones, extrapolated to no smearing, with no zero-point, thermal or entropy terms and no spin–orbit coupling. They hold for this slab and coverage, and the slab's size wasn't varied for this case."], "doubts": ["This slab is the plain cut of the crystal's low-temperature form, and leaves out any reconstruction of the real face.", "Some of these results are doubtful; see the notes after them."], "reacting_bonds": {"mechanism_searched": "One S–Cl bond parts. The halves were drawn towards open atoms of the surface, but are free to end anywhere, or to part further.", "site_and_mechanism": "with Cl drawn to Ti and S to O", "bonds_to_break": ["Cl107–S105"], "pairs_that_the_search_drew_together": ["Ti81–Cl107", "O93–S105"]}, "outcome": "No barrier was found along this path. DFT followed it downhill to the reacted state. It starts 0.34 eV below the reactants apart, with the gas's nearest atom 3.5 Å from one of the surface's. The lowest product found with no other bond of the gas parted is Cl (on 1 Ti) + SOCl (on 1 O and 1 Ti).", "values": [{"quantity": "barrier from the path's start to its end", "definition": "No saddle was found, in r²SCAN+rVV10. The other methods didn't test that.", "eV": {"r²SCAN+rVV10": 0.0}}, {"quantity": "reaction energy", "definition": "The energy of the path's end less that of the reactants apart. It's negative where the step releases energy. The product is the minimum in which this path ends, and may not be the lowest.", "eV": {"r²SCAN+rVV10": -3.76, "HSE06-D3(BJ)": -4.23, "rev-vdW-DF2": -3.14, "RPBE": -1.95, "ωB97M-V": -4.2}, "agreement": "The slab's 4 methods with dispersion agree on the sign, and span 1.09 eV, or 29% of r²SCAN+rVV10's value. RPBE, without dispersion, has the same sign as r²SCAN+rVV10.", "zero_point_term_to_add_eV": {"r²SCAN+rVV10": 0.09}}, {"quantity": "reaction energy to the lowest product found, with no further reaction", "definition": "The energy of the same bond's splitting, to the lowest product of a separate search over sites and conformers, which a learned potential proposed and DFT relaxed. No path to that product was calculated. This case's series take this value. In it S105 is bonded to O106, O98 and Cl108; Cl107 is bonded to Ti83. The lowest product also has Sr66–O98, Sr72–O98 and Ti82–O98 parted, which its energy includes. The path's own product is lower, but has reacted further.", "eV": {"r²SCAN+rVV10": -2.8, "HSE06-D3(BJ)": -3.14, "rev-vdW-DF2": -2.42, "RPBE": -1.64, "ωB97M-V": -3.04}, "agreement": "The slab's 4 methods with dispersion agree on the sign, and span 0.72 eV, or 26% of r²SCAN+rVV10's value. RPBE, without dispersion, has the same sign as r²SCAN+rVV10."}], "states": {"about": "All of these are r²SCAN+rVV10's, unless a key names another method. An atom's number is its place in the cell, and a bonded neighbour is any atom within about 1.3 times the sum of the covalent radii, which at a saddle can be a mere contact. Energies count from the surface before the step, with any arriving gas far away. A slab's gap and edges are those of the whole thin slab at its k-points, surface states and underside included, so they aren't the material's own. Those points omit Γ, so they can overstate even the slab's gap, and serve only to compare states. Where a molecule has no bound empty level, its LUMO is a state of its box. The dipole is the whole cell's, and is positive where its positive end is on top.", "in_order": [{"state": "the surface before the step", "is": "a minimum", "bonded_neighbours_Å": {"Ti81": "O89 1.85, O77 1.85, O101 1.86, O97 2.04, O93 2.05", "O93": "Ti88 1.85, Ti81 2.05, Sr71 2.63, Sr66 2.70"}, "bader_charges_e": {"Ti81": 2.29, "O93": -1.25}, "gap_eV": {"r²SCAN+rVV10": 1.88, "HSE06-D3(BJ)": 3.03}, "band_edges_from_the_vacuum_eV": {"r²SCAN+rVV10": {"highest_filled": -5.65, "lowest_empty": -3.76}, "HSE06-D3(BJ)": {"highest_filled": -6.31, "lowest_empty": -3.28}}, "dipole_e_Å": 0.0}, {"state": "the arriving gas", "is": "a molecule of SOCl₂", "lengths_Å": {"Cl107–S105": 2.09}, "bonded_neighbours_Å": {"S105": "O106 1.44, Cl107 2.09, Cl108 2.09", "Cl107": "S105 2.09"}, "bader_charges_e": {"S105": 1.76, "Cl107": -0.27}, "homo_lumo_gap_eV": {"r²SCAN+rVV10": 4.43, "HSE06-D3(BJ)": 5.38}}, {"state": "the path's start", "is": "no minimum, but the point from which DFT's free relaxation began, as the potential's search placed it", "energy_eV": -0.34, "lengths_Å": {"Cl107–S105": 2.1, "Ti81–Cl107": 3.95, "O93–S105": 3.81}}, {"state": "the path's end", "is": "a minimum", "energy_eV": -3.76, "lengths_Å": {"Cl107–S105": 3.28, "Ti81–Cl107": 2.26, "O93–S105": 1.6}, "bonded_neighbours_Å": {"Ti81": "O89 1.81, O101 1.84, O97 2.12, O77 2.16, O93 2.19, Cl107 2.26", "O93": "S105 1.60, Ti81 2.19, Ti88 2.29, Sr71 2.69, Sr66 3.06", "S105": "O106 1.52, O93 1.60, O103 1.60, Ti88 2.53, Sr71 3.33", "Cl107": "Ti81 2.26"}, "bader_charges_e": {"Ti81": 2.28, "O93": -1.35, "S105": 2.52, "Cl107": -0.6, "sum over the atoms from the gas": 0.02}, "gap_eV": {"r²SCAN+rVV10": 1.88, "HSE06-D3(BJ)": 3.04}, "dipole_e_Å": -0.82, "other_bonds_since_the_reactants": "Sr71–S105, Ti83–Cl108, Ti88–S105, Ti88–O106 and O103–S105 formed, and Ti88–O93 and S105–Cl108 parted"}]}, "structures": {"about": "Positions in Å of the reacting groups and the atoms that hold them, with the vacuum along +z. The minima and saddles are r²SCAN+rVV10's. The slab is periodic in its plane, so two bonded atoms may be printed a cell apart.", "the path's start": "Sr66 2.72 5.48 11.96; Sr71 5.48 2.73 11.96; O77 2.77 2.75 11.86; Ti81 2.68 2.74 13.71; Ti83 8.18 2.74 13.70; Ti88 5.42 5.50 13.72; O89 1.42 1.39 13.79; O93 4.19 4.11 13.81; O97 4.17 1.36 13.81; O101 1.43 4.13 13.78; O103 6.94 4.12 13.81; S105 5.28 3.43 17.40; O106 5.37 4.84 17.12; Cl107 3.24 2.96 17.62; Cl108 5.83 3.17 19.40", "the path's end": "Sr66 2.71 5.45 11.92; Sr71 5.50 2.71 11.91; O77 2.82 2.81 11.85; Ti81 2.54 2.66 13.99; Ti83 8.35 2.49 13.97; Ti88 5.51 5.87 13.78; O89 1.33 1.36 13.64; O93 4.33 3.92 14.01; O97 4.14 1.30 13.69; O101 1.45 4.12 13.73; O103 6.68 3.93 14.02; S105 5.50 3.70 15.08; O106 5.49 5.09 15.70; Cl107 2.66 2.55 16.24; Cl108 8.42 2.58 16.23"}, "notes_on_the_results": {"doubts": ["By the path's end, S105–Cl108 parted too. The search didn't ask for that, and the energies include it."]}, "run_times": ["search for the step's paths with the learned potential PET-MAD and D3(BJ) (108 atoms): 2,314 s on 16 vCPUs (AMD EPYC).", "starts for a second search with the learned potential PET-MAD and D3(BJ) (108 atoms): 365 s on 8 vCPUs (AMD EPYC).", "searches for saddles and their ends with a learned potential, and not DFT (108 atoms): 54 s on one shared H100.", "r²SCAN+rVV10 relaxation, with the learned potential PET-MAD choosing the steps, 11 runs (104 to 108 atoms): 83 to 884 s each on 16 vCPUs (AMD EPYC, AMD EPYC 9755, Intel Xeon 6975P-C, Intel Xeon Platinum 8488C).", "r²SCAN+rVV10 single point, with a search for lower electronic states, 13 runs (104 to 108 atoms): 188 to 715 s each on 16 vCPUs (AMD EPYC, AMD EPYC 9755, Intel Xeon, Intel Xeon 6975P-C).", "r²SCAN+rVV10 relaxation of a molecule in the DFT code, with the learned potential PET-MAD choosing the steps (4 atoms): 26 s on 8 vCPUs (AMD EPYC).", "r²SCAN+rVV10 single point of a molecule in the DFT code, with a search for lower electronic states (4 atoms): 29 s on 8 vCPUs (AMD EPYC).", "r²SCAN+rVV10 search for saddles and their ends in the DFT code, with the learned potential PET-MAD choosing the steps (108 atoms): 1,863 s on 16 vCPUs (Intel Xeon 6975P-C).", "rev-vdW-DF2 single point, with a search for lower electronic states, 3 runs (104 to 108 atoms): 107 to 196 s each on 16 vCPUs (AMD EPYC, AMD EPYC 9755, Intel Xeon).", "RPBE single point, with a search for lower electronic states, 3 runs (104 to 108 atoms): 116 to 185 s each on 16 vCPUs (AMD EPYC, AMD EPYC 9755, Intel Xeon).", "HSE06-D3(BJ) single point, with a search for lower electronic states (108 atoms): 31 s on one H100.", "ωB97M-V single point, with a search for lower electronic states (108 atoms): 76 s on one H100.", "rev-vdW-DF2 single point of a molecule in the DFT code, with a search for lower electronic states (4 atoms): 25 s on 8 vCPUs (AMD EPYC).", "RPBE single point of a molecule in the DFT code, with a search for lower electronic states (4 atoms): 14 s on 8 vCPUs (AMD EPYC).", "HSE06-D3(BJ) single point of a molecule in the DFT code, with a search for lower electronic states (4 atoms): 24 s on 8 vCPUs (AMD EPYC).", "ωB97M-V single point of a molecule in the DFT code, with a search for lower electronic states (4 atoms): 51 s on 8 vCPUs (AMD EPYC).", "HSE06-D3(BJ) single point, with a search for lower electronic states, 2 runs (104 to 108 atoms): 1,372 to 2,440 s each on 16 vCPUs (Intel Xeon).", "ωB97M-V single point, with a search for lower electronic states, 2 runs (104 to 108 atoms): 7,190 to 7,933 s each on 16 vCPUs (AMD EPYC 9755, Intel Xeon).", "r²SCAN+rVV10 force constants by finite differences in the DFT code, 2 runs (104 to 108 atoms): 1,654 to 2,100 s each on 16 vCPUs (AMD EPYC 9755, Intel Xeon 6975P-C).", "r²SCAN+rVV10 force constants by finite differences in the DFT code (4 atoms): 85 s on 8 vCPUs (AMD EPYC)."]}